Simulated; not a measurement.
{"formula": "Mn3Sn2V(PO4)6", "space_group": "R3", "property": "magnetic ground state among collinear orders", "method": {"name": "r²SCAN+U (U = 1.7 eV on Mn and 1 eV on V)", "program": "dft", "known_error": "On oxides and halides with a U in our tests, it told rightly whether a magnet has a net moment or is an antiferromagnet in 158 of 184, missed measured ordered moments by 0.3 μB on average, and gave an order to 10 of 11 that really have none. Its competing phases and elements may have used any of our builds. Put on one zero, their energies agreed within 0.13 meV per atom in nine of ten, but about one magnetic run in fifty ended in another state."}, "notes": ["The moments are spins alone, and a site's is that within a sphere whose radius is about 0.4 of its atom's shortest bond.", "A label such as Mn1 counts that element's sites, in the structure's order.", "The values with spin–orbit coupling rest on a further run, with no atom moved and the spins started along c. All the others leave it out.", "In our tests on oxides, the gap in r²SCAN with a U missed measured ones by 0.5 eV on average, and was about as often too wide as too narrow."], "caution": "Some of these results are doubtful; see the notes after them.", "structure": {"cell": {"a": 8.516, "c": 21.74}, "sites": [["Mn", "3a", 0, 0, 0], ["Mn", "3a", 0, 0, 0.1999], ["Mn", "3a", 0, 0, 0.5042], ["Sn", "3a", 0, 0, 0.3509], ["Sn", "3a", 0, 0, 0.85], ["V", "3a", 0, 0, 0.7037], ["P", "9b", 0.0028, 0.7084, 0.0965], ["P", "9b", 0.0337, 0.3686, 0.274], ["O", "9b", 0.0177, 0.2306, 0.5455], ["O", "9b", 0.0254, 0.1877, 0.9445], ["O", "9b", 0.0239, 0.1957, 0.6607], ["O", "9b", 0.0509, 0.1962, 0.2844], ["O", "9b", 0.1131, 0.6665, 0.8258], ["O", "9b", 0.1734, 0.7043, 0.711], ["O", "9b", 0.1621, 0.6831, 0.4277], ["O", "9b", 0.1897, 0.7216, 0.0831]], "relaxed_in": "r²SCAN+U (U = 1.7 eV on Mn and 1 eV on V)", "starting_structure": "a calculated one from the Alexandria database"}, "values": {"magnetic_order": "ferromagnetic", "kind_of_order_is_decided_in_this_method": false, "net_moment_μB_per_formula_unit": 14.0, "magnetisation_T": 0.36, "site_moments_μB": {"Mn1": 2.51, "Mn2": 4.18, "Mn3": 4.21, "V": 0.8}, "with_spin_orbit": {"sizes_of_spin_moments_μB": {"Mn": {"from": 2.51, "to": 4.21}, "V": 0.8}, "net_spin_moment_μB_per_formula_unit": 14.0}, "without_it_on_the_same_k_points": {"sizes_of_spin_moments_μB": {"Mn": {"from": 2.51, "to": 4.21}, "V": 0.8}, "net_spin_moment_μB_per_formula_unit": 14.0}, "list_of_orders": [{"order": "spins opposed in none of the Mn3–V pairs at 4.34 Å, all of the Mn1–Mn2 pairs at 4.35 Å and none of the Mn2–Mn3 pairs at 4.96 Å", "energy_meV_per_magnetic_atom": -0.4}, {"order": "parallel spins", "energy_meV_per_magnetic_atom": 0}, {"order": "spins opposed in none of the Mn3–V pairs at 4.34 Å, none of the Mn1–Mn2 pairs at 4.35 Å and all of the Mn2–Mn3 pairs at 4.96 Å", "energy_meV_per_magnetic_atom": 0.6}, {"order": "spins opposed in all of the Mn3–V pairs at 4.34 Å, all of the Mn1–Mn2 pairs at 4.35 Å and all of the Mn2–Mn3 pairs at 4.96 Å", "energy_meV_per_magnetic_atom": 2.6}, {"order": "Mn opposed to V (spins opposed in all of the Mn3–V pairs at 4.34 Å, none of the Mn1–Mn2 pairs at 4.35 Å and none of the Mn2–Mn3 pairs at 4.96 Å)", "energy_meV_per_magnetic_atom": 6.1}]}, "ground_state": {"method": "r²SCAN+U", "program": "dft", "energy_above_hull_meV_per_atom": 114}, "notes_on_the_results": {"notes": ["By their coarse meshes of k-points, the list's energies can be several meV off.", "The magnetic order is undecided, since the lowest states are too close to rank with confidence. One of them has opposed spins and no net moment, and the values are for another.", "No state is clearly lower than this one, of those found from 32 collinear starts. The list's distances and energies, per Mn or V atom, are from rougher runs with fewer k-points, on the structure relaxed from parallel spins. With the full k-points, and relaxed only where that promised a gain, the best other state lies 0.4 meV per Mn or V atom lower. That is so slight that parallel spins are shown by convention. The gap depends on the order: in r²SCAN+U and on the same k-points, another state, with opposed spins and no net moment, has a gap that is 0.09 eV wider. The list leaves out further states, from +1.4 up.", "The electrons with a U may settle in several states, and this is the lowest that a search found in this cell."]}}